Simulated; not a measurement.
{"formula": "Ba2Hf3O8", "space_group": "C2/m", "property": "point defect", "of": {"defect": "Nb on Hf's site", "site": ["Hf", "4h", 0, 0.2616, 0.5]}, "method": {"name": "HSE06 supercell at one k-point, with the atoms held where r²SCAN left them after a search in PBEsol, and corrected for its size", "program": "VASP 6.6.1, with our DFT code for the band gap and the permittivities, and pydefect 0.10.1 for the correction"}, "notes": ["Each charge's spin was chosen at a k-point that splits degenerate levels, and in PBEsol unless another came close there, so a higher one may be the true one. Only the nearest neighbours are listed, so longer bonds may be left out.", "The remaining notes are on the crystal's structure and ground state.", "The gap in r²SCAN is typically 20 to 30% too narrow, by our tests."], "caution": "Some of these results are doubtful; see the notes after them.", "structure": {"cell": {"a": 12.556, "b": 6.561, "c": 5.521, "beta": 110.33}, "sites": [["Ba", "4i", 0.2811, 0, 0.8343], ["Hf", "2a", 0, 0, 0], ["Hf", "4h", 0, 0.2616, 0.5], ["O", "4i", 0.0907, 0, 0.402], ["O", "4i", 0.3995, 0, 0.5268], ["O", "8j", 0.0947, 0.2153, 0.8855]], "relaxed_in": "r²SCAN", "starting_structure": "a calculated one from the Alexandria database"}, "values": {"host_band_gap_eV": 5.7, "stable_charges": [1, 0, -1, -2], "transition_levels": [{"charges": "+1/0", "above_valence_band_eV": 3.72, "below_conduction_band_eV": 1.98}, {"charges": "0/-1", "above_valence_band_eV": 4.64, "below_conduction_band_eV": 1.06}, {"charges": "-1/-2", "above_valence_band_eV": 5.42, "below_conduction_band_eV": 0.28}]}, "ground_state": {"method": "r²SCAN", "program": "our DFT code", "energy_above_hull_meV_per_atom": 104, "magnetic_order": "none"}, "notes_on_the_results": {"notes": ["Charges from +1 to −3 were calculated, in a supercell of 65 atoms whose images lie 10.2 Å apart. There, at one mean-value k-point, away from Γ, VASP relaxed 22 defect structures with PBEsol, and then, with r²SCAN, the best at each charge that the defect held. A relaxation stops, often at its first step in the second functional, once it is predicted to gain under 4 meV more in the first or 8 meV in the second, and that gain is counted. One that runs out of steps may have up to 50 meV left. The size correction (after Kumagai and Oba) uses a static permittivity of 11.3 to 19.7 by axis. Of two sites it is on the one that is lowest at a charge of +1, by 0.02 eV in PBEsol. Its other charges were started only there, and on another site its levels may differ.", "VASP then ran HSE06 on four of the defect's structures and on the perfect cell, with the atoms held. Those are the states that were stable in r²SCAN or might become so, with any other spin that lay lowest in PBEsol but that neither of the two could hold, and the hybrid hasn't tested any other charge. The valence-band top is the perfect cell's highest level, moved by r²SCAN's step from its k-point to the true top, and the gap of 5.7 eV is HSE06's by our DFT code. These values leave out spin–orbit coupling, which hardly changes the ground state's gap.", "As the Fermi level rises through the gap, the defect's charge goes from +1 to 0, then −1, then −2. (+1/0) lies 3.72 eV above the valence-band top and 1.98 eV below the conduction-band bottom. (0/−1) lies 4.64 eV above the valence-band top and 1.06 eV below the conduction-band bottom. (−1/−2) lies 5.42 eV above the valence-band top and 0.28 eV below the conduction-band bottom.", "Counting from the valence-band top, the study from r²SCAN's energies, in the same gap, has (+1/0) at 3.82 eV; (0/−1) at 4.66 eV; (−1/−2) at 5.34 eV.", "At a charge of +1, it has 6 O at 1.95 to 2.19 Å, where Hf had 6 O at 2.05 to 2.23 Å. At a charge of 0, with one unpaired electron and 86% of the atoms' spin on one Nb, it has 6 O at 1.99 to 2.34 Å, where Hf had 6 O at 2.05 to 2.23 Å. At a charge of −1, with two unpaired electrons and 91% of the atoms' spin on one Nb, it has 6 O at 2.12 to 2.37 Å, where Hf had 6 O at 2.05 to 2.23 Å. At a charge of −2, with three unpaired electrons and 88% of the atoms' spin on one Nb, it has 6 O at 2.25 to 2.38 Å, where Hf had 6 O at 2.05 to 2.23 Å.", "Where Nb has a partly filled d or f shell, its levels are less sure, since its structures and spins come from semilocal functionals, and a hybrid too can misplace such a shell. That near the conduction-band bottom, and at so high a charge, (−1/−2) may not lie in the gap at all, given the error of the correction for the cell's size.", "In the study in r²SCAN, the last electron at a charge of −2 is bound hardly more deeply, if at all, than one that traps itself in the perfect crystal, which gains 0.40 eV with its self-interaction avoided. So it may belong or pass to the host, and that charge may not be stable. HSE06 often makes so wide a gap too narrow, by a few tenths of an eV or, in the widest, by over 2 eV, so levels may lie further from one edge or both than is given, and one just inside the true gap may be missed."], "on_the_method": {"known_error": "Twenty donors' levels were 0.13 eV from measured ones on average, but the eight deeper than 0.1 eV were 0.3 off and the worst 1.2."}}, "run_times": {"this_property": ["Our DFT code, r²SCAN single point (13 atoms, 48 k-points): 9 s on 4 vCPUs (Intel Xeon Platinum 8375C).", "Our DFT code, HSE06 single point with band energies (13 atoms, 30 k-points, bands at 5 k-points): 1.7 min on 16 vCPUs (Intel Xeon).", "Our DFT code, r²SCAN single point with band energies (13 atoms, 100 k-points, bands at 4 k-points): 18 s on 4 vCPUs (Intel Xeon).", "Our DFT code, r²SCAN DFPT Γ-point phonons, permittivity and Born charges with their ground state (13 atoms, 48 k-points, further k-points of its own for the field's response): 4 s on one H100 GPU.", "pydefect, finite-size charge corrections, 27 runs: 2 to 3 s each on 4 vCPUs (Intel Xeon), summing to 59 s.", "Its runs, timed or not, include those on the perfect crystal, and the semilocal search for the defect's structures."]}}